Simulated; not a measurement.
{"formula": "PbMnPuO6", "space_group": "P-31c", "property": "relaxed structure and formation energy", "method": {"name": "r²SCAN", "program": "dft", "known_error": "On compounds of Pa to Cm in our tests, with or without rVV10, it missed over 50 measured formation enthalpies by 0.07 to 0.08 eV per atom and 147 volumes by 2.2% on average."}, "notes": ["A learned potential took the relaxation's first steps, and DFT finished it. No distortion of lower symmetry was looked for, except any that an order of spins or orbitals brings, so the crystal may be unstable against one.", "The values with spin–orbit coupling rest on a further run, with no atom moved and the spins started along c. All the others leave it out. With Pa to Cm we haven't tested the coupling's effect on the formation energy against measurement, and it can differ much between functionals and between programs.", "The hull is built from a list of measured and predicted phases of these elements, in the same method. Most of those were relaxed by a learned potential and then loosely by DFT, which in a few left the potential's cell as it was.", "In our tests the cohesive energies of 22 transition metals missed by 0.4 eV per atom on average, and a compound carries its elements' errors in proportion.", "In our tests the cohesive energies of Th to Cm missed by up to 1 eV per atom.", "Without spin–orbit coupling, which lowers free atoms of Tl, Pb, Bi and Po, the cohesive energy is too high.", "The density takes Pu's mass number as 244.", "Our list of phases has no other structure of this formula, so none was compared.", "A partly filled 5f shell has several states in r²SCAN, and a calculation can end in one that is up to 0.1 eV per atom above the lowest, with another gap and another ranking of the magnetic orders.", "The moments on plutonium are the spins alone, without the orbital moment, which opposes the spin and is usually as large or larger. The real moments on plutonium, and their order, may be quite different, or they may vanish.", "Plutonium has no stable isotope, so this crystal is radioactive.", "r²SCAN can choose the wrong magnetic order, or give one to a crystal that really has none."], "caution": "Some of these results are doubtful; see the notes after them.", "structure": {"cell": {"a": 5.287, "c": 10.624}, "sites": [["Pb", "2b", 0, 0, 0], ["Mn", "2c", "1/3", "2/3", 0.25], ["Pu", "2d", "2/3", "1/3", 0.25], ["O", "12i", 0.0226, 0.3826, 0.1494]], "relaxed_in": "r²SCAN", "before_relaxation": {"source": "a calculated one from the Alexandria database", "space_group": "P-31c", "cell": {"a": 5.367, "c": 10.745}, "sites": [["Pb", "2b", 0, 0, 0], ["Mn", "2c", "1/3", "2/3", 0.25], ["Pu", "2d", "2/3", "1/3", 0.25], ["O", "12i", 0.0087, 0.3737, 0.1482]]}}, "values": {"formation_energy_eV_per_atom": -2.108, "energy_above_hull_meV_per_atom": 92, "cohesive_energy_eV_per_atom": 5.03, "band_gap_eV": 0.83, "gap_is_direct": false, "least_direct_gap_eV": 0.85, "density_g_per_cm3": 7.78, "volume_Å3_per_atom": 14.29, "magnetic_order": "ferromagnetic", "kind_of_order_is_decided_in_this_method": false, "net_moment_μB_per_formula_unit": 5.0, "formation_energy_with_spin_orbit_eV_per_atom": -2.124, "band_gap_with_spin_orbit_eV": 0.79, "dimensions_of_bonding": 3, "is_polar": false, "nearest_neighbours_Å": {"Mn–O": 1.9, "Pu–O": 2.06, "Pb–O": 2.53}, "neighbours": {"Pb": "6 O at 2.53 Å [PbO₆ octahedron, angles 85 to 95°]", "Mn": "6 O at 1.90 Å [MnO₆ octahedron, angles 83 to 94°]", "Pu": "6 O at 2.06 Å [PuO₆ octahedron, angles 76 to 96°]", "O": "1 Mn at 1.90 Å, 1 Pu at 2.06 Å and 1 Pb at 2.53 Å"}, "shortest_distances_of_other_pairs_Å": {"Mn–Pu": 3.05}, "lowest_mixture_of_other_formulas": [{"formula": "PbMn2O6", "space_group": "P-31m", "share_of_atoms": 0.5, "formation_energy_eV_per_atom": -1.692, "structure_is_from": "Alexandria"}, {"formula": "PuO2", "space_group": "Fm-3m", "share_of_atoms": 0.333, "formation_energy_eV_per_atom": -3.581, "structure_is_from": "the Materials Project"}, {"formula": "PbO2", "space_group": "P4_2/mnm", "share_of_atoms": 0.167, "formation_energy_eV_per_atom": -0.964, "structure_is_from": "the Materials Project"}], "energy_above_that_mixture_meV_per_atom": 92}, "notes_on_the_results": {"notes": ["Through its 6 O, Pb shares corners with 6 Mn and 6 Pu. Through its 6 O, Mn shares edges with 3 Pu, and corners with 6 Pb. Through its 6 O, Pu shares edges with 3 Mn, and corners with 6 Pb.", "The formation energy is relative to fcc Pb, antiferromagnetic δ-Mn (lower in r²SCAN than its usual form), distorted δ-Pu (not its usual form, antiferromagnetic in r²SCAN, unlike the real metal) and O₂ molecules.", "The magnetic order is undecided, since the lowest states are too close to rank with confidence.", "The gap depends on the order: in r²SCAN and on the same k-points, another state, with opposed spins and no net moment, has a gap that is 0.09 eV wider.", "A distortion to a lower symmetry strains the crystal by up to 0.5% and shifts atoms by up to 0.05 Å, which is averaged out in the structure that is given. Before that averaging, Mn has 6 O (2 at 1.86, 2 at 1.90 and 2 at 1.96 Å); Pu has 6 O (2 at 2.01, 2 at 2.07 and 2 at 2.11 Å).", "The band gap is indirect, from M to a point near k = (0.15, −0.08, 0.04). Both edges of the gap belong to the majority spin. The least direct gap within one spin lies at M. r²SCAN puts the filled 5f levels of plutonium too high and the empty ones too low, so the real gap may be much wider than r²SCAN's, as it was by 1.5 to 2 eV in our tests of three dioxides. Here k is in the reciprocal axes of the conventional cell.", "Spin–orbit coupling changes the gap by at most a third, and on average narrows the direct gaps by under a third of the least one, so the bands are taken not to be inverted by it."]}, "run_times": {"relaxation_and_ground_state": ["The learned potential PET-OMat, first guess at the structure, which DFT may not use (18 atoms): 9 s on 4 vCPUs (AMD EPYC).", "r²SCAN single point, 20 runs (18 atoms): from 33 s (75 k-points, light settings) to 4.3 min (75 k-points, spin-polarised, light settings) on 4 vCPUs (Intel Xeon), summing to 35 min.", "r²SCAN single point, 54 runs (spin-polarised): from 24 s (36 atoms, 24 k-points, light settings) to 7.5 min (36 atoms, 48 k-points, light settings) on 16 vCPUs, summing to 89 min.", "r²SCAN relaxation, 4 runs (spin-polarised): from 4.5 min (18 atoms, 196 k-points, 7 steps) to 17 min (36 atoms, 40 k-points, 12 steps) on 16 vCPUs (Intel Xeon), summing to 34 min.", "r²SCAN single point with band energies, 3 runs (18 atoms, spin-polarised): from 34 s (48 k-points, bands at 17 k-points) to 1.9 min (144 k-points, bands at 152 k-points) on 16 vCPUs (Intel Xeon), summing to 3.8 min.", "r²SCAN+SOC single point with band energies, 2 runs (18 atoms, 48 k-points): 3.4 min (bands at 17 k-points) and 15 min (with a search for the band edges over many further k-points) on 16 vCPUs (Intel Xeon).", "Together these used 41 vCPU-hours."]}}